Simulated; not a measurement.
{"formula": "CrCo", "space_group": "Pm-3m", "property": "relaxed structure and formation energy", "method": {"name": "r²SCAN", "program": "dft", "known_error": "On magnetic metals in our tests, it missed measured formation enthalpies by 0.08 eV per atom and volumes by 2% on average. Its competing phases and elements may have used any of our builds. Put on one zero, their energies agreed within 0.13 meV per atom in nine of ten, but about one magnetic run in fifty ended in another state."}, "notes": ["A learned potential took the relaxation's first steps, and DFT finished it. No distortion of lower symmetry was looked for, except any that an order of spins or orbitals brings, so the crystal may be unstable against one.", "The hull is built from a list of measured and predicted phases of these elements, in the same method. Most of those were relaxed by a learned potential and then loosely by DFT, which in a few left the potential's cell as it was.", "In our tests the cohesive energies of 22 transition metals missed by 0.4 eV per atom on average, and a compound carries its elements' errors in proportion.", "The states at the Fermi level are averaged over about 0.1 eV.", "The relaxed crystal is itself among the listed phases, one from the Materials Project.", "r²SCAN puts the magnetic metals Cr, Fe and Co too low in energy beside many of their compounds, so one that has been made can seem unstable, most of all where that element is among its competing phases. In our tests, the formation energies of CoSb, Co₂P, Zr₂Co, HfCo₂, FeGe, FeSi and Cr₃Si lay about 0.1 to 0.2 eV per atom above measured ones, but those of Pt's alloys with Cr or Fe (CrPt₃, FePt, FePt₃ and Fe₃Pt) lay about as far below.", "r²SCAN can give a metal moments that are too large, or that the real one lacks, and can choose the wrong order."], "caution": "Some of these results are doubtful; see the notes after them.", "values": {"formation_energy_eV_per_atom": 0.179, "energy_above_hull_meV_per_atom": 179, "cohesive_energy_eV_per_atom": 3.93, "band_gap_eV": 0.0, "states_at_fermi_level_per_eV_per_atom": 0.6, "unenhanced_sommerfeld_coefficient_mJ_per_K2_per_mol_of_atoms": 1.42, "density_g_per_cm3": 8.09, "volume_Å3_per_atom": 11.39, "magnetic_order": "ferromagnetic", "kind_of_order_is_decided_in_this_method": true, "net_moment_μB_per_formula_unit": 3.04, "dimensions_of_bonding": 3, "is_polar": false, "nearest_neighbours_Å": {"Cr–Co": 2.46}, "neighbours": {"Cr": "8 Co at 2.46 Å and 6 Cr at 2.83 Å", "Co": "8 Cr at 2.46 Å and 6 Co at 2.83 Å"}, "lowest_mixture_of_other_formulas": [{"formula": "Co", "share_of_atoms": 0.5}, {"formula": "Cr", "share_of_atoms": 0.5}], "energy_above_that_mixture_meV_per_atom": 179}, "structure": {"cell": {"a": 2.835}, "sites": [["Cr", "1a", 0, 0, 0], ["Co", "1b", 0.5, 0.5, 0.5]], "relaxed_in": "r²SCAN", "before_relaxation": {"source": "a calculated one from the Open Quantum Materials Database", "space_group": "P4/mmm", "cell": {"a": 2.47, "c": 3.538}, "sites": [["Cr", "1a", 0, 0, 0], ["Co", "1d", 0.5, 0.5, 0.5]]}}, "notes_on_the_results": {"notes": ["The crystal's relaxation moved far from the starting structure.", "The crystal's relaxation began in space group P4/mmm with 2 atoms in the primitive cell, and ended within 0.03 Å of the higher symmetry of space group Pm-3m.", "The formation energy is relative to antiferromagnetic bcc Cr and ferromagnetic fcc Co (lower in r²SCAN than its usual form).", "Learned potentials relaxed some other structures of this formula and put them higher, and DFT didn't calculate them. The nearest are in space groups R-3m and P4/mmm, and are estimated to lie about 85 and 100 meV per atom higher."]}, "run_times": {"relaxation_and_ground_state": ["The learned potential PET-OMat, first guess at the structure, which DFT may not use (2 atoms): 7 s on 4 vCPUs (Intel Xeon).", "r²SCAN single point, 64 runs: from 4 s (2 atoms, 4,050 k-points, light settings) to 2.3 min (8 atoms, 864 k-points, spin-polarised, light settings) on 4 vCPUs, summing to 18 min.", "r²SCAN single point (4 atoms, 2,000 k-points, spin-polarised, light settings): 12 s on 16 vCPUs (Intel Xeon).", "r²SCAN relaxation, 20 runs: from 10 s (2 atoms, 3,920 k-points, 5 steps) to 3.0 min (4 atoms, 4,368 k-points, spin-polarised, 7 steps) on 4 vCPUs, summing to 17 min.", "r²SCAN relaxation, 4 runs (spin-polarised): from 6 s (4 atoms, 784 k-points, 4 steps) to 3.3 min (8 atoms, 2,304 k-points, 6 steps) on 16 vCPUs, summing to 3.8 min.", "r²SCAN relaxation (4 atoms, 4,368 k-points, spin-polarised, 7 steps): 8 s on one H100 GPU.", "r²SCAN single point (8 atoms, 1,000 k-points, spin-polarised, light settings): 4.0 min on 16 vCPUs (AMD EPYC).", "r²SCAN single point, 6 runs (spin-polarised): from 24 s (2 atoms, 2,916 k-points, light settings) to 4.5 min (2 atoms, 3,200 k-points, light settings) on 4 vCPUs, summing to 9.8 min.", "r²SCAN relaxation (8 atoms, 8×8×8 k-mesh, spin-polarised, 9 steps): 6.3 min on 4 vCPUs (Intel Xeon).", "r²SCAN single point with band energies (2 atoms, 9,216 k-points, bands at 693 k-points, spin-polarised): 21 s on 4 vCPUs (Intel Xeon).", "Together these used 5.6 vCPU-hours and 8 s of an H100."]}}